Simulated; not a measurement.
{"formula": "KTbS2", "space_group": "R-3m", "property": "point defect", "of": {"defect": "Tb vacancy"}, "method": {"name": "HSE06 supercell at one k-point, with the atoms held where r²SCAN+rVV10 left them after a search in PBEsol, and corrected for its size", "program": "VASP 6.6.1, with our DFT code for the band gap and the permittivities, and pydefect 0.10.1 for the correction", "known_error": "This sort of defect wasn't checked systematically, but donors' levels deeper than 0.1 eV were 0.3 eV from measured ones on average, and anion vacancies' 0.5 eV; it binds localised holes less deeply than our study in r²SCAN, by up to 2 eV in the widest gaps."}, "notes": ["Charges from +3 to −3 were calculated, in a supercell of 48 atoms whose images lie 11.1 Å apart. There, at one mean-value k-point, away from Γ, VASP relaxed 44 defect structures with PBEsol, and then, with r²SCAN+rVV10, the best at each charge that the defect held. A relaxation stops, often at its first step in the second functional, once it is predicted to gain under 4 meV more in the first or 8 meV in the second, and that gain is counted. One that runs out of steps may have up to 50 meV left. The size correction (after Kumagai and Oba) uses a static permittivity of 7.0 to 13.4 by axis.", "At a charge of −1 or above, the vacancy's holes can bond the anions around it in many ways. So further starting structures brought those anions together, or moved one towards the empty site. The most promising new structures, if any, were also relaxed in r²SCAN+rVV10, and count where it finds them clearly lower. A still lower one isn't ruled out.", "The remaining notes are on the crystal's structure and ground state.", "Tb is calculated as trivalent, with its 4f electrons held in the core, so their moment and levels are left out. Its PAW file is pslibrary's, regenerated with an added f projector that was set by agreement with VASP.", "The gap in r²SCAN+rVV10 is usually too narrow, but the 4f levels that are left out, above all Pr's and Tb's, can really lie inside a wide gap, and make the real one narrower still."], "caution": "Some of these results are doubtful; see the notes after them.", "structure": {"cell": {"a": 4.037, "c": 21.801}, "sites": [["K", "3a", 0, 0, 0], ["Tb", "3b", 0, 0, 0.5], ["S", "6c", 0, 0, 0.2351]], "relaxed_in": "r²SCAN+rVV10", "starting_structure": "a measured one from the Crystallography Open Database"}, "values": {"host_band_gap_eV": 3.2, "stable_charges": null, "transition_levels": [{"charges": "+3/+1", "above_valence_band_eV": null, "below_conduction_band_eV": null}, {"charges": "+1/-1", "above_valence_band_eV": null, "below_conduction_band_eV": null}, {"charges": "-1/-3", "above_valence_band_eV": 1.5, "below_conduction_band_eV": 1.7}]}, "ground_state": {"method": "r²SCAN+rVV10", "program": "our DFT code", "energy_above_hull_meV_per_atom": 0, "magnetic_order_without_4f_moments": "none"}, "notes_on_the_results": {"notes": ["VASP then ran HSE06 on seven of the defect's structures and on the perfect cell, with the atoms held. Those are the states that were stable in r²SCAN or might become so, and the hybrid hasn't tested any other charge. The valence-band top is the perfect cell's highest level, moved by r²SCAN's step from its k-point to the true top, and the gap of 3.2 eV is HSE06's by our DFT code. The 4f electrons of Tb are held in the core, so any band edge, level or trapping that they would bring is left out.", "As the Fermi level rises through the gap, the defect's charge seems to go from +3 to +1, then −1, then −3. (+3/+1) isn't settled, and came out 0.49 eV above the valence-band top and 2.71 eV below the conduction-band bottom. It takes more than one electron at once (negative U), and there the charge +2 lies 0.15 eV higher. (+1/−1) isn't settled: at a charge of 0, its hole might trap itself in so polar a crystal, and no distortion that would trap it was calculated. Whatever that state's energy, the charges +1 and −1 cross 1.29 eV above the valence-band top and 1.90 eV below the conduction-band bottom, so the acceptor level is at least that deep. The charge of +1 may not be stable at all, since the state at a charge of 0 may lie lower. (−1/−3) lies 1.50 eV above the valence-band top and 1.70 eV below the conduction-band bottom. It takes more than one electron at once (negative U), and there the charge −2 lies 0.33 eV higher.", "Counting from the valence-band top, the study from r²SCAN+rVV10's energies, in the same gap, has (+3/+1) at 0.41 eV; (+1/−2) unsettled at 1.15 eV; (−2/−3) at 1.62 eV. That study's energy at a charge of −2 isn't plain r²SCAN's, whose self-interaction tends to spread a carrier. The trapped hole's energy is taken from its orbital, as calculated in the same structure without that carrier.", "At a charge of −3, its 6 nearest S (at first 2.77 Å away) move about 0.2 Å outwards. At a charge of −1, its 6 nearest S (at first 2.77 Å away) move by up to 0.3 Å outwards and 0.7 Å inwards, and two S have formed a bond of 2.12 Å. At a charge of +1, one S atom nearby moves 2.2 Å, into the empty site, and then has 2 S at 2.12 Å. At a charge of +3, one S atom nearby moves 3.0 Å, into the empty site, and then has 3 S at 2.10 to 2.18 Å.", "With self-interaction taken out, the study in r²SCAN traps a hole 1.62 eV from the valence-band top, at a charge of −2. Methods can differ by half an eV or more on such a carrier, even on one structure.", "At a charge of +3 it has in effect become S on Tb's site beside a vacancy of S. No barrier to that change was calculated, so a plain vacancy may persist, with other levels. Only the nearest neighbours are listed, so longer bonds may be left out.", "The study in r²SCAN has these doubts, which the hybrid hasn't tested. With the Fermi level at the conduction-band bottom, K on Tb's site and a distant vacancy of K together cost 1.0 eV less, so there this vacancy may turn into such a pair.", "HSE06 often makes so wide a gap too narrow, by a few tenths of an eV or, in the widest, by over 2 eV, so levels may lie further from one edge or both than is given, and one just inside the true gap may be missed."]}, "run_times": {"this_property": ["Our DFT code, r²SCAN single point, 2 runs (4 atoms): 6 s (108 k-points) and 8 s (400 k-points) on 4 vCPUs (AMD EPYC).", "Our DFT code, r²SCAN single point with band energies, 3 runs (4 atoms): from 5 s (108 k-points, bands at 8 k-points) to 7 s (196 k-points, bands at 4 k-points) on 4 vCPUs (AMD EPYC), summing to 19 s.", "Our DFT code, HSE06 single point (4 atoms, 108 k-points): 12 s on 16 vCPUs (AMD EPYC).", "Our DFT code, r²SCAN DFPT Γ-point phonons, permittivity and Born charges with their ground state (4 atoms, 108 k-points, 256-point k-mesh for the field's response in a reduced basis, 400-point k-mesh for the sum of the electric susceptibility): 2.7 min on 4 vCPUs (AMD EPYC).", "pydefect, finite-size charge corrections, 62 runs: 2 to 5 s each on 4 vCPUs, summing to 2.7 min.", "Its runs, timed or not, include those on the perfect crystal, and the semilocal search for the defect's structures."]}}